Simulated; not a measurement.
{"formula": "TlPu3O9", "space_group": "P-1", "property": "orbital make-up of the electronic states", "method": {"name": "r²SCAN+U (U = 1 eV on Pu), with Löwdin's projections of the states", "program": "dft", "known_error": "We haven't tested it with a U on an f shell, and without a U another choice of orbitals often changes a share by 10 to 60% of itself, and typically moves a centre by 0.1 eV, or by 0.3 for an early metal's d and 0.7 for a metal's p."}, "notes": ["The DFT code projects the states on free atoms' orbitals, made orthogonal by Löwdin's method, and our own script averages over energy, so counts and shares are approximate.", "A shell's centre is the mean energy of the middle 80% of its filled states, over all its element's atoms, and its marks are the means around their 10% and 90% points. Its count includes its share of the bonds, so a formally empty shell has one too.", "What a shell has below the lowest energy that is counted, as in the 2s bands of N, O and F, is left out, so its count can be short.", "Energies are from the valence-band top, and states are counted down to −12 eV, or −17 for Tl 6s. A shell may have gaps between its marks, so its centre is a mean and needn't be a level. Weight in a distant band can pull a mark far out, and the centre too.", "The U lowers the filled states of the shell that it acts on and raises the empty ones, so these figures depend on its size.", "In reality the 5f states of Pu are much changed by spin–orbit coupling and by correlation, which are left out, so their figures are only a rough guide.", "The shares of the highest filled and the lowest empty state are means over any states that are degenerate with them. Those within 0.3 eV can differ, since a flatter band nearby can outweigh that state.", "The rest of the states lies in shells that aren't named, such as most elements' outer s, or in no orbital, as between the atoms. Most metals' empty p shells aren't projected on, so their neighbours' counts and shares take in part of that weight.", "The d shell of Pu is wide enough to take in part of the neighbours' states, so its weight in the filled states can be too high.", "These states are calculated without spin–orbit coupling, which would split Tl 6p.", "The remaining notes are on the crystal's structure and ground state.", "With spin–orbit coupling a gap in r²SCAN+U is usually too narrow, so it needn't be nearer the real one than the gap without.", "r²SCAN+U can choose the wrong magnetic order, or give one to a crystal that really has none.", "With a U, an order of the f orbitals can distort a crystal far more than it really does."], "caution": "The crystal's structure or ground state is in some doubt; see the notes after the results.", "structure": {"cell": {"a": 7.954, "b": 7.968, "c": 8.075, "alpha": 86.31, "beta": 88.03, "gamma": 60.6}, "sites": [["Tl", "2i", 0.4469, 0.6019, 0.2634], ["Pu", "1a", 0, 0, 0], ["Pu", "1b", 0, 0, 0.5], ["Pu", "1c", 0, 0.5, 0], ["Pu", "1d", 0.5, 0, 0], ["Pu", "1f", 0.5, 0, 0.5], ["Pu", "1g", 0, 0.5, 0.5], ["O", "2i", 0.0427, 0.0411, 0.7786], ["O", "2i", 0.0702, 0.5077, 0.2735], ["O", "2i", 0.0816, 0.694, 0.5393], ["O", "2i", 0.085, 0.6755, 0.9482], ["O", "2i", 0.2663, 0.9117, 0.4602], ["O", "2i", 0.2846, 0.9017, 0.0577], ["O", "2i", 0.311, 0.25, 0.9344], ["O", "2i", 0.3236, 0.2523, 0.5535], ["O", "2i", 0.476, 0.0784, 0.2517]], "relaxed_in": "r²SCAN+U (U = 1 eV on Pu)", "starting_structure": "a calculated one from the Alexandria database"}, "values": {"filled_shells": {"Tl 6s": {"electrons_per_atom": 1.8, "centre_eV": -3.41, "lower_mark_eV": -5.4, "upper_mark_eV": -1.7}, "Tl 6p": {"electrons_per_atom": 0.4, "centre_eV": -2.98, "lower_mark_eV": -4.8, "upper_mark_eV": -1.2}, "Pu 6d": {"electrons_per_atom": 1.5, "centre_eV": -3.93, "lower_mark_eV": -5.1, "upper_mark_eV": -2.3}, "Pu 5f": {"electrons_per_atom": 4.8, "centre_eV": -1.98, "lower_mark_eV": -3.7, "upper_mark_eV": -0.5}, "O 2p": {"electrons_per_atom": 4.4, "centre_eV": -3.02, "lower_mark_eV": -4.7, "upper_mark_eV": -1.2}}, "shares_within_0.3_eV_of_the_valence_band_top_percent": {"Pu 5f": 54, "O 2p": 40, "Pu 6d": 1, "Tl 6p": 1, "the rest": 4}, "shares_within_0.3_eV_of_the_conduction_band_bottom_percent": {"Pu 5f": 79, "O 2p": 16, "Pu 6d": 1, "the rest": 3}, "shares_of_the_highest_filled_state_percent": {"Pu 5f": 57, "O 2p": 39, "Tl 6p": 1, "the rest": 4}, "shares_of_the_lowest_empty_state_percent": {"Pu 5f": 76, "O 2p": 19, "Pu 6d": 1, "Tl 6p": 1, "the rest": 3}, "other_spins_edge_below_the_valence_band_top_eV": 0.66, "other_spins_edge_above_the_conduction_band_bottom_eV": 0.76, "top_and_bottom_have_opposite_spins": false}, "ground_state": {"method": "r²SCAN+U", "program": "dft", "energy_above_hull_meV_per_atom": 196, "magnetic_order": "ferromagnetic"}, "notes_on_the_results": {"notes": ["The remaining notes are on the crystal's structure and ground state.", "The crystal's relaxation began in space group P6/mmm with 13 atoms in the primitive cell, and didn't keep that symmetry.", "The ground state's moments on plutonium are the spins alone, without the orbital moments that spin–orbit coupling brings. The real moments on plutonium, and their order, may be quite different, or they may vanish.", "The electrons with a U may settle in several states, and this is the lowest that a search found in this cell."]}, "run_times": {"this_property": ["r²SCAN+U single point with density of states (26 atoms, 48 k-points, 448-point k-mesh for the density of states, spin-polarised): 6.8 min on 16 vCPUs (Intel Xeon)."]}}